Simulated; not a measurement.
{"formula": "Pb2ZrTiO6", "space_group": "R3m", "property": "a dopant's or impurity's charge states, levels and formation energy", "of": {"defect": "Er on Pb's site", "site": ["Pb", "3a", 0, 0, 0.4975]}, "series": ["Guests on Pb's site in Pb2ZrTiO6 (R3m)", "Er on Pb's site in different crystals"], "results": {"r²SCAN": {"method": {"name": "r²SCAN supercell at one k-point, searched from several starting structures in PBEsol, corrected for its size, and set against HSE06's band edges, with the energies of the states that are stable or nearly so from a larger supercell of 130 atoms, with the 4f electrons of Er held in the core, as many as Er³⁺ has", "program": "VASP 6.6.1 for the supercells and the alignment of the band edges, and our DFT code for the host's permittivities, gap in HSE06 and competing phases, with our own scripts for the search, the relaxations and the size correction", "known_error": "As it's run here, 16 levels of single donors were 0.12 eV from measured ones on average, or 39% of their mean depth. It gave no value for 4 more, which may be the harder ones. The tests of the method as it's run here weren't blind: the calculation, and our rules for which values count, were refined after results on those cases had been seen, though nothing was fitted to them. With earlier builds and no larger supercell, a blind test missed our pass mark on 20 donors, whose depths were 0.15 eV from measured ones on average (75% of the mean depth). Any level at which the 4f shell of Er gains or loses an electron is missing, and so is any charge that needs one. Formation energies were checked only for 8 interstitial 3d metals in Si, and were 0.43 eV (16%) from measured ones on average, and mostly too low.", "formation_energies": "They are VASP's, all raised by 0.22 eV, which is our DFT code's difference from it on single points at a charge of +1, each with its own elements. That is because VASP's PAW files here are lighter."}, "values": {"host_band_gap_in_HSE06_eV": 3.88, "stable_charges": [1, 0], "further_charges_may_be_stable": true, "transition_levels": [{"charges": "+1/0", "rests_on": "the carrier's orbital in the distorted cell without it, which avoids self-interaction", "above_valence_band_eV": 3.33, "below_conduction_band_eV": 0.55, "kind": "electron localised at the defect"}], "formation_energy_with_fermi_level_at_valence_band_top_eV": {"+1": -1.25, "0": 2.07}, "formation_energy_with_fermi_level_in_mid_gap_eV": 0.69, "growth_for_these_energies": {"favours_the_defect": "most", "chemical_potentials_from_elements_at_0_K_eV": {"Er": -6.0, "Pb": 0.0}, "in_equilibrium_with": ["the phases into which the crystal would decompose, in its place", "elemental Pb", "solid PbO from the Materials Project", "solid ZrO₂ from the Materials Project", "solid Er₄Zr₃O₁₂ from the Materials Project"]}, "unpaired_electrons_outside_4f_shells": {"+1": 0, "0": 1}, "capture_of_a_carrier": {"charge_before": 0, "captures": "hole", "zero_phonon_line_eV": 3.33, "relaxation_energy_eV": 0.75, "mean_phonon_energy_meV": 77, "huang_rhys_factor": 9.8, "classical_barrier_to_nonradiative_capture_eV": 2.2, "emission_peak_if_radiative_eV": 2.57, "emission_width_at_300_K_eV": 0.6}}, "bader_charges": {"method": "Bader's partition of r²SCAN's density in our DFT code, on VASP's structures and spins, in units of e. They are usually much smaller than formal charges.", "by_the_cell's_charge": {"+1": {"guest": 2.22, "atom_that_it_replaces": 1.4, "nearest_neighbours": [{"element": "O", "count": 6, "mean_charge": -1.32, "in_the_perfect_crystal": -1.3}]}}}, "second_code": {"method": "Our DFT code repeated the stable states in r²SCAN as single points on VASP's structures and spins, with its own PAW files and its own energies of the elements. It then searched each for a lower electronic state, with the spin free and the atoms held. The structures, the band edges, any change in a larger supercell and any hydrogen-like estimate are taken from the first calculation, so those aren't checked. For a localised carrier only the closed shell at its structure was repeated, since its energy is taken from that.", "levels_above_valence_band": {"(+1/0)": {"VASP_eV": 3.33, "dft_eV": 3.35, "difference_as_percent_of_the_gap": 0.5}}, "formation_energy_from_the_elements_in_mid_gap": {"VASP_eV": -5.53, "dft_eV": -5.31, "difference_as_percent": 4.0}, "search_by_charge": {"+1": "It found no state more than 0.05 eV lower."}}}, "HSE06": {"method": {"name": "HSE06 supercell at one k-point, with the atoms relaxed from where r²SCAN left them after a search in PBEsol, and also from where the other hybrid did, and corrected for its size, with r²SCAN's changes of energy in a larger supercell of 130 atoms, with the 4f electrons of Er held in the core, as many as Er³⁺ has", "program": "Our DFT code, after the semilocal runs in VASP 6.6.1, with our own scripts for the search, the relaxations and the size correction", "known_error": "As it's run here, 19 levels of single donors were 0.10 eV from measured ones on average, or 32% of their mean depth. It gave no value for 1 more, which may be the harder ones. The tests of the method as it's run here weren't blind: the calculation, and our rules for which values count, were refined after results on those cases had been seen, though nothing was fitted to them. With an earlier build of VASP, no larger supercell and the atoms held, a blind test missed our pass mark on 20 donors, whose depths were 0.13 eV from measured ones on average (59% of the mean depth). Any level at which the 4f shell of Er gains or loses an electron is missing, and so is any charge that needs one."}, "values": {"host_band_gap_eV": 3.92, "stable_charges": [1, 0], "further_charges_may_be_stable": true, "transition_levels": [{"charges": "+1/0", "above_valence_band_eV": 3.15, "below_conduction_band_eV": 0.77}], "capture_of_a_carrier": {"charge_before": 0, "captures": "hole", "zero_phonon_line_eV": 3.15, "relaxation_energy_eV": 0.91, "mean_phonon_energy_meV": 79, "huang_rhys_factor": null, "classical_barrier_to_nonradiative_capture_eV": 1.39, "emission_peak_if_radiative_eV": 2.24, "emission_width_at_300_K_eV": 0.66}}}, "DD-RSH-CAM": {"method": {"name": "DD-RSH-CAM supercell at one k-point, with the atoms relaxed from where r²SCAN left them after a search in PBEsol, and also from where the other hybrid did, and corrected for its size, with r²SCAN's changes of energy in a larger supercell of 130 atoms, with the 4f electrons of Er held in the core, as many as Er³⁺ has", "program": "Our DFT code, after the semilocal runs in VASP 6.6.1, with our own scripts for the search, the relaxations and the size correction", "known_error": "As it's run here, 20 levels of single donors were 0.15 eV from measured ones on average, or 50% of their mean depth, and mostly too deep. The tests of the method as it's run here weren't blind: the calculation, and our rules for which values count, were refined after results on those cases had been seen, though nothing was fitted to them. With an earlier build of VASP, no larger supercell and the atoms held, a blind test missed our pass mark on 17 donors, whose depths were 0.19 eV from measured ones on average (79% of the mean depth). Any level at which the 4f shell of Er gains or loses an electron is missing, and so is any charge that needs one."}, "values": {"host_band_gap_eV": 4.42, "stable_charges": [1, 0], "further_charges_may_be_stable": true, "transition_levels": [{"charges": "+1/0", "above_valence_band_eV": 3.18, "below_conduction_band_eV": 1.24}], "capture_of_a_carrier": {"charge_before": 0, "captures": "hole", "zero_phonon_line_eV": 3.18, "relaxation_energy_eV": 1.08, "mean_phonon_energy_meV": 79, "huang_rhys_factor": null, "classical_barrier_to_nonradiative_capture_eV": 1.01, "emission_peak_if_radiative_eV": 2.09, "emission_width_at_300_K_eV": 0.72}}}}, "agreement": "The functionals r²SCAN, HSE06 and DD-RSH-CAM agree that this defect can turn positive (a donor level), and that it is stable at a charge of +1 and 0. A level counts here however deep it is, and needn't dope the crystal. Further charges may be stable in each. The one level that can be compared is (+1/0): r²SCAN, HSE06 and DD-RSH-CAM put it 86%, 80% and 72% of the way up their gaps, and differ by 14% of the gap. These results aren't independent: the hybrids start from r²SCAN's structures and spins, or from each other's, and try no other charge, and r²SCAN takes HSE06's band edges.", "formation_energy_from_the_elements_in_mid_gap": {"about": "The guest comes from its element at 0 K, and any atom that it replaces returns to its own, so no compound limits their chemical potentials. The Fermi level is in the middle of HSE06's gap, and each method has its own lowest charge there. The elements have r²SCAN's structures and magnetic orders in each method, but for weak moments and moves worth under 0.05 eV, and any change that r²SCAN found in a larger supercell is added in each. Unless it's noted otherwise, the r²SCAN and rev-vdW-DF2 values are VASP's, shifted by our DFT code's difference from it on single points in r²SCAN. The HSE06 value comes from the same code and supercells as its levels, with no dispersion forces. The rev-vdW-DF2 value comes from single points in VASP on r²SCAN's structures and spins, at each charge within 0.5 eV of the lowest in r²SCAN. HSE06's and rev-vdW-DF2's formation energies haven't been checked against measurements. The shift of VASP's values is 0.22 eV upwards. The 4f electrons of Er are held in the core, in the metal too, which may move all these values alike by some tenths of an eV.", "r²SCAN": {"program": "VASP, shifted towards our DFT code", "charge": 1, "energy_eV": -5.31}, "HSE06": {"program": "our DFT code", "charge": 1, "energy_eV": -5.44, "by_charge_with_fermi_level_at_valence_band_top_eV": {"+1": -7.4, "0": -4.25}}, "rev-vdW-DF2": {"program": "VASP, shifted towards our DFT code", "charge": 1, "energy_eV": -5.04}, "agreement": {"on_the_sign": "they agree", "spread_eV": 0.4, "spread_as_percent_of_the_mean_size": 8}}, "explaining_quantities": {"about": "These are for the first supercell, and the charges that came out stable, except those whose energy is only an estimate. Each functional relaxes from the last one's structure, and stops once it's predicted to gain under 8 meV more (16 in r²SCAN, after its first step), so distances may be a few hundredths of an Å off its own minimum, or still the last one's. One k-point can split bonds that should be equal, by as much as 6% for a soft centre in a narrow gap, and so a splitting of that size doesn't show a real distortion. A guest's move off its site may be false too. Orbitals are Kohn–Sham ones at the supercell's one k-point, which misses the band edges, and count from that functional's own valence-band top with no correction for the cell's charge, so they aren't transition levels. The nearest atoms needn't all be bonded.", "host_band_edges_on_r²SCAN's_structure_with_the_mean_potentials_aligned": {"r²SCAN": {"valence_band_top_eV": 0.0, "conduction_band_bottom_eV": 2.99}, "HSE06": {"valence_band_top_eV": -0.43, "conduction_band_bottom_eV": 3.45}}, "host_static_permittivity_in_r²SCAN_principal_values": [30.0, 177.4, 177.4], "r²SCAN": {"moments_and_shares": "within VASP's atomic spheres", "nearest_atoms_of_the_replaced_atom_Å": {"O": [2.5, 2.5, 2.5, 2.88, 2.89, 2.89, 2.91, 2.91, 2.91]}, "by_charge": {"+1": {"nearest_atoms_Å": {"O": [2.19, 2.31, 2.32, 2.34, 2.39, 2.48, 3.13], "Ti": [3.15], "Zr": [3.21]}, "guest_off_its_site_Å": 0.45, "largest_move_of_a_host_atom_Å": 0.46, "the_cell's_moment_μB": 0, "highest_filled_orbital": {"eV": -0.23, "percent_on_the_guest": 0}, "lowest_empty_orbital": {"eV": 3.01, "percent_on_the_guest": 0}}, "0": {"nearest_atoms_Å": {"O": [2.2, 2.3, 2.33, 2.34, 2.41, 2.42, 3.07, 3.21], "Ti": [3.15]}, "guest_off_its_site_Å": 0.43, "largest_move_of_a_host_atom_Å": 0.46, "percent_of_the_trapped_carrier_on_the_guest": 0}}}, "HSE06": {"moments_and_shares": "Hirshfeld's and Voronoi's, in our DFT code", "nearest_atoms_of_the_replaced_atom_Å": {"O": [2.47, 2.47, 2.48, 2.89, 2.9, 2.9, 2.92, 2.92, 2.93]}, "by_charge": {"+1": {"nearest_atoms_Å": {"O": [2.22, 2.33, 2.36, 2.4, 2.4, 2.52, 3.16, 3.2], "Ti": [3.18]}, "guest_off_its_site_Å": 0.41, "largest_move_of_a_host_atom_Å": 0.4, "the_cell's_moment_μB": 0, "highest_filled_orbital": {"eV": -0.27, "percent_on_the_guest": 0}, "lowest_empty_orbital": {"eV": 4.01, "percent_on_the_guest": 0}}, "0": {"nearest_atoms_Å": {"O": [2.26, 2.3, 2.35, 2.35, 2.49, 2.57, 2.62, 2.94], "Ti": [3.24]}, "guest_off_its_site_Å": 0.52, "largest_move_of_a_host_atom_Å": 0.37, "the_cell's_moment_μB": 1, "moment_on_the_guest_μB": 0.0, "highest_filled_orbital": {"eV": 2.29, "percent_on_the_guest": 0}, "lowest_empty_orbital": {"eV": 4.11, "percent_on_the_guest": 0}}}}, "DD-RSH-CAM": {"moments_and_shares": "Hirshfeld's and Voronoi's, in our DFT code", "nearest_atoms_of_the_replaced_atom_Å": {"O": [2.44, 2.45, 2.45, 2.89, 2.9, 2.9, 2.92, 2.92, 2.93]}, "by_charge": {"+1": {"nearest_atoms_Å": {"O": [2.22, 2.3, 2.32, 2.39, 2.5, 2.56, 2.99, 3.19], "Ti": [3.19]}, "guest_off_its_site_Å": 0.46, "largest_move_of_a_host_atom_Å": 0.35, "the_cell's_moment_μB": 0, "highest_filled_orbital": {"eV": -0.28, "percent_on_the_guest": 0}, "lowest_empty_orbital": {"eV": 4.69, "percent_on_the_guest": 1}}, "0": {"nearest_atoms_Å": {"O": [2.26, 2.29, 2.36, 2.36, 2.48, 2.59, 2.64, 2.98], "Zr": [3.23]}, "guest_off_its_site_Å": 0.52, "largest_move_of_a_host_atom_Å": 0.35, "the_cell's_moment_μB": 1, "moment_on_the_guest_μB": 0.0, "highest_filled_orbital": {"eV": 1.48, "percent_on_the_guest": 0}, "lowest_empty_orbital": {"eV": 4.78, "percent_on_the_guest": 0}}}}}, "structure": {"host": {"relaxed_in": "r²SCAN", "relaxed_by": "our DFT code", "cell": {"a": 5.734, "c": 14.243}, "sites": [["Pb", "3a", 0, 0, 0], ["Pb", "3a", 0, 0, 0.4975], ["Zr", "3a", 0, 0, 0.7297], ["Ti", "3a", 0, 0, 0.2297], ["O", "9b", 0.1667, 0.8333, 0.2936], ["O", "9b", 0.1768, 0.8232, 0.7988]], "starting_structure": "a calculated one from the Materials Project"}, "defect_in_r²SCAN": {"supercell_vectors_Å": [[5.734, -6.621, -4.748], [-2.867, 8.276, -4.748], [5.734, 6.621, 4.748]], "the_16_nearest_atoms_from_the_guest_by_charge_Å": {"+1": [["O", 1.12, 0.69, 1.75], ["O", 0.72, -2.1, -0.62], ["O", -0.53, -1.53, 1.66], ["O", 0.77, 2.15, -0.51], ["O", 2.32, 0.12, -0.56], ["O", -1.64, 1.0, 1.58], ["O", -3.07, 0.17, -0.61], ["Ti", 2.51, 1.73, 0.8], ["Zr", -0.41, 0.04, 3.18], ["O", 1.04, -0.66, -3.01], ["O", -1.89, -2.66, -0.56], ["Ti", -0.43, -3.25, 0.79], ["Zr", 2.51, -1.63, -1.6], ["O", -2.13, 2.71, -0.61], ["O", -0.57, 1.7, -3.01], ["O", -1.77, -0.92, -3.0]], "0": [["O", 1.14, 0.67, 1.75], ["O", 0.72, -2.1, -0.61], ["O", -0.51, -1.55, 1.67], ["O", 0.78, 2.14, -0.51], ["O", 2.34, 0.13, -0.54], ["O", -1.56, 0.97, 1.57], ["O", -3.0, 0.12, -0.64], ["Ti", 2.53, 1.7, 0.8], ["O", 1.04, -0.61, -2.97], ["Zr", -0.4, 0.04, 3.18], ["O", -1.89, -2.68, -0.52], ["Ti", -0.43, -3.25, 0.79], ["Zr", 2.52, -1.64, -1.59], ["O", -0.6, 1.7, -3.03], ["O", -2.1, 2.78, -0.64], ["O", -1.75, -0.94, -3.01]]}}}, "notes": {"on all the methods": ["Charges from +1 to −1 were calculated, in a supercell of 60 atoms whose images lie 10.0 Å apart. There, at one mean-value k-point, away from Γ, VASP relaxed 32 defect structures with PBEsol, and then, with r²SCAN, the best at each charge that the defect held. A relaxation stops, often at its first step in the second functional, once it is predicted to gain under 4 meV more in the first or 8 meV in the second (16 after its first step), and that gain is counted. One that runs out of steps may have up to 50 meV left. The size correction (after Kumagai and Oba) uses a static permittivity of 30 to 177 by axis. Of the structures in PBEsol, 12 began from random distortions on the reported site, at a charge of +1. Where PBEsol left other forms near the best there, the lowest few were relaxed in r²SCAN too. That stage found no clearly lower state that is counted. Since the first supercell's size can decide between close structures, two more of them, at a charge of +1, were relaxed in r²SCAN in a larger one too. No clearly lower state came of that. Each of two sites of Pb had its own search through the charges. The numbers here are for the site Pb2, on which the defect costs least in r²SCAN, to within 0.05 eV, at a charge of 0.", "The 4f electrons of Er are held in the core, so any band edge, level or trapping that they would bring is left out. At a charge of −1 the extra electrons spread widely from each of the search's usual starting structures that settled in PBEsol, whose conduction band lies too low. So four distorted starting structures were relaxed again at a k-point where that band lies 0.11 eV higher. None gave a settled structure with those electrons localised in the gap. A DX centre isn't ruled out.", "The levels on the other site are only for information, and are from r²SCAN's energies in the first supercell, counted from HSE06's valence-band top. On Pb1 it costs as much in mid-gap, and has (+1/0) at 3.30 eV.", "Only the nearest neighbours are listed, so longer bonds may be left out.", "An element's sites are numbered in the order in which the structure lists them.", "Every value leaves out spin–orbit coupling, which in r²SCAN narrows the host's gap by 0.03 eV (1%).", "The host was relaxed with its symmetry kept. On a coarser k-mesh that both codes took, VASP's gap with the supercell's PAW files differs from our DFT code's in HSE06 by −0.056 eV (−1.4%), and in DD-RSH-CAM by +0.013 eV (+0.3%). The conduction-band bottom is set by our DFT code's gap, so depths below it from VASP's cells would change by as much against VASP's own.", "DD-RSH-CAM's share of exact exchange comes from the electronic permittivity in r²SCAN, and wasn't made self-consistent. Fitted to the screening in the random-phase approximation on r²SCAN's bands, its inverse range is 1.40 Å⁻¹.", "The search can still miss a lower structure. In 91 settled defects of a random sample, twelve further random starting structures at each charge that they held lowered the least energy at some Fermi level by over 0.1 eV in 11, in r²SCAN's first supercell. The median of those falls was 0.4 eV (17% of the gap), and the largest 1.9 eV. Counting unstable charges too, 27 of 424 states fell by over 0.1 eV. This record's values include no such further random structures.", "To scale any error here, 0.1 eV is 2.6% of this crystal's gap in HSE06. The tests and other runs of ours that the methods' notes cite mostly used earlier builds of the programs."], "on r²SCAN": ["Aligned by the mean electrostatic potential, HSE06's valence-band top lies 0.43 eV below r²SCAN's, and its conduction-band bottom 0.46 eV above r²SCAN's, whose gap is 2.99 eV with the supercell's settings. Unless it is said below, a deep level stays put while those edges move, so its depth changes by that edge's shift.", "With r²SCAN, VASP also relaxed the states that are stable or nearly so in a larger supercell, of 130 atoms whose images lie 12.8 Å apart, and corrected them likewise. That changed their energies by −0.10 eV at +1 and −0.10 eV at 0 with the electron trapped. The results include those changes, while the structures and the relaxation that follows a capture are the first cell's. Any other charge takes the change of the nearest one that was repeated without a trapped carrier. Counting from the valence-band top, the first cell alone gave (+1/0) at 3.33 eV. A still larger cell might move the formation energy by up to as much again, either way.", "At the level (+1/0) the electron is localised on a single Ti (one with 6 O neighbours). Its energy is taken from the orbital that it fills, in the distorted cell with that orbital empty, since r²SCAN would spread it out, and moves with the conduction-band bottom from r²SCAN to HSE06. It isn't known whether the defect can turn negative, since no starting structure put a second electron into the first one's distortion.", "At a charge of +1, it has 6 O at 2.19 to 2.48 Å, where Pb had 9 O at 2.48 to 2.90 Å (of which 3 O are now 3.13 to 3.50 Å away), and lies 0.5 Å off the site. At a charge of 0 the defect has the localised electron. 84% of its orbital is on one Ti. The Ti's 6 bonds to O, of 1.88 to 2.17 Å, lengthen by between 0.00 and 0.14 Å.", "These energies put the crystal 31 meV per atom above its competing phases of other formulas, so it is taken as level with them, which narrows the chemical potentials' range or fixes them.", "At a charge of 0 the defect can capture a hole from the valence-band top, which frees 3.33 eV. The atoms then move, by 2.1 amu^½ Å in mass-weighted distance, and give 0.75 eV to phonons, so the emission peaks at 2.57 eV. Of that relaxation, 0.28 eV is the correction for the cell's size, mostly for the ions' polarisation beyond it. The motion and its forces are only those within the cell. By the forces that set off that motion, the phonons' mean energy is 77 meV, and so the Huang–Rhys factor is 9.8. That makes the band 0.57 eV wide at half its height in the cold, and 0.60 eV at 300 K. The two states' parabolas cross 2.2 eV up, which is the classical barrier to capture without light. Any error in HSE06's gap passes into these energies. Stiff modes rule the phonons' mean energy, so the Huang–Rhys factor is a lower bound. This isn't the light of a transition within Er's own d or f shells, which wasn't calculated. In our tests of an earlier version of this method in GaN, emission peaks were 0.15 to 0.9 eV too low, or 4 to 26% of its gap.", "By this method an electron also traps itself in the perfect crystal, by 0.39 eV, so no more than the rest of its depth binds it to the defect.", "O₂ is taken as no richer than at 1000 K and 1 bar, and all else is at 0 K. With the Fermi level less than 1.25 eV above the valence-band top its energy is below zero, so it would form until it had pushed the Fermi level back.", "In such a compound of Pb and Ti, HSE06's gap may be too wide as well as too narrow, and the levels' depths err with it. The edges' error also passes into the formation energies of charged states, and of those with a shallow or localised carrier.", "The chemical potentials rest on energies at 0 K in r²SCAN, by our DFT code, of the elements, the host and any competing phases, each relaxed within its symmetry and searched for lower magnetic states in small cells. Those phases were picked from lists of known and predicted crystals by earlier calculations and learned potentials' estimates, so one may have been missed. Unmeasured cells that seem to be only the host with a little of the guest weren't counted.", "The potentials depend on a compound of which our lists have no measured structure. If it isn't really so stable, the defect would usually cost less.", "In our DFT code's runs too the 4f electrons of Er were held in the core, which can put a potential that is counted from the metal some tenths of an eV off."], "on HSE06": ["Our DFT code then relaxed the perfect cell and four of the defect's structures in HSE06, on the same lattice. The perfect cell's atoms moved by up to 0.04 Å, which gained 0.07 eV, and the defect's structures were given the same moves beforehand. The valence-band top and the gap of 3.92 eV are HSE06's by our DFT code for the crystal's own cell, whose atoms were relaxed likewise, but on a k-mesh and with its symmetry kept. That widened the gap by 0.04 eV.", "At each structure's end our DFT code searched for a lower electronic state, with the net spin free. The atoms were held in that search, so it can miss a state that is lower only once they have moved. For the states that count it found none more than 0.03 eV lower.", "At a charge of +1 the defect was also relaxed from the structure and spin that it has in DD-RSH-CAM, which gave no clearly lower state that it holds tightly. At a charge of 0 the defect was also relaxed from the structure and spin that it has in DD-RSH-CAM, which gave the state that counts, whose gain on relaxing is from there.", "With r²SCAN, VASP also relaxed the states that are stable or nearly so in a larger supercell, of 130 atoms whose images lie 12.8 Å apart, and corrected them likewise. That changed their energies by −0.10 eV at +1 and −0.10 eV at 0. HSE06 wasn't run in that cell, and its energies at those charges are given the same changes. Any other charge takes the change of the nearest one that was repeated without a trapped carrier. Where its own electron is spread and not trapped, that state takes the change of the one without it.", "As the Fermi level rises through the gap, the defect's charge goes from +1 to 0. (+1/0) lies 3.15 eV above the valence-band top and 0.77 eV below the conduction-band bottom. No negative state was found to be stable in the gap (but no starting structure put a second electron into the first one's distortion).", "Counting from the valence-band top, the study from r²SCAN's energies, in HSE06's gap of 3.88 eV on r²SCAN's structure, has (+1/0) at 3.33 eV. That study's energy at a charge of 0 isn't plain r²SCAN's, whose self-interaction tends to spread a carrier. The trapped electron's energy is taken from its orbital, as calculated in the same structure without that carrier.", "At a charge of +1, it has 6 O at 2.22 to 2.52 Å, where Pb had 9 O at 2.44 to 2.92 Å (of which 3 O are now 3.16 to 3.44 Å away), and lies 0.4 Å off the site. At a charge of 0, with one unpaired electron and 84% of the atoms' spin on one Ti, it has 7 O at 2.26 to 2.62 Å, where Pb had 9 O at 2.44 to 2.92 Å (of which 2 O are now 3.53 to 3.62 Å away), and lies 0.5 Å off the site.", "The defect's own relaxation in HSE06 gained 0.11 eV at +1 and 0.03 eV at 0. With self-interaction taken out, the study in r²SCAN traps an electron 0.55 eV from the conduction-band bottom, at a charge of 0. Methods can differ by half an eV or more on such a carrier, even on one structure.", "At a charge of 0 the defect can capture a hole from the valence-band top, which frees 3.15 eV. The atoms then move, by 8.1 amu^½ Å in mass-weighted distance, and give 0.91 eV to phonons, so the emission peaks at 2.24 eV. Of that relaxation, 0.29 eV is the correction for the cell's size, mostly for the ions' polarisation beyond it. The motion and its forces are only those within the cell. By the forces that set off that motion, the phonons' mean energy is 79 meV. That makes the band 0.63 eV wide at half its height in the cold, and 0.66 eV at 300 K. The two states' parabolas cross 1.4 eV up, which is the classical barrier to capture without light. Any error in HSE06's gap passes into these energies. Stiff modes rule the phonons' mean energy, and far softer ones the atoms' motion, so that Huang–Rhys factor can't be trusted. This isn't the light of a transition within Er's own d or f shells, which wasn't calculated. This hybrid's light, as it's calculated here, wasn't checked against measurement.", "In such a compound of Pb and Ti, HSE06's gap may be too wide as well as too narrow, and the levels' depths err with it."], "on DD-RSH-CAM": ["Our DFT code then relaxed the perfect cell and four of the defect's structures in DD-RSH-CAM, on the same lattice. The perfect cell's atoms moved by up to 0.06 Å, which gained 0.17 eV, and the defect's structures were given the same moves beforehand. The valence-band top and the gap of 4.42 eV are DD-RSH-CAM's by our DFT code for the crystal's own cell, whose atoms were relaxed likewise, but on a k-mesh and with its symmetry kept. That widened the gap by 0.05 eV. DD-RSH-CAM's share of exact exchange falls from 100% at short range to 16% at long range, which is the inverse of the crystal's electronic permittivity, and is half way between at 0.3 Å. Where a band edge is made of d levels whose shell isn't full, DD-RSH-CAM's gap can be far too wide: by 1 to 3 eV in the monoxides from MnO to NiO (Liu et al., 2020, J. Phys.: Condens. Matter 32, 015502). In our tests it is 0.7 eV too wide in TiO₂, whose shell is empty, and in LiCoO₂, whose cobalt has no moment, it is 6.5 eV where HSE06 gives 4.2.", "At each structure's end our DFT code searched for a lower electronic state, with the net spin free. The atoms were held in that search, so it can miss a state that is lower only once they have moved. For the states that count it found none more than 0.03 eV lower.", "At a charge of +1 the defect was also relaxed from the structure and spin that it has in HSE06, which gave no clearly lower state that it holds tightly. At a charge of 0 the defect was also relaxed from the structure and spin that it has in HSE06, which gave no clearly lower state that it holds tightly.", "With r²SCAN, VASP also relaxed the states that are stable or nearly so in a larger supercell, of 130 atoms whose images lie 12.8 Å apart, and corrected them likewise. That changed their energies by −0.10 eV at +1 and −0.10 eV at 0. DD-RSH-CAM wasn't run in that cell, and its energies at those charges are given the same changes. Any other charge takes the change of the nearest one that was repeated without a trapped carrier. Where its own electron is spread and not trapped, that state takes the change of the one without it.", "As the Fermi level rises through the gap, the defect's charge goes from +1 to 0. (+1/0) lies 3.18 eV above the valence-band top and 1.24 eV below the conduction-band bottom. No negative state was found to be stable in the gap (but no starting structure put a second electron into the first one's distortion).", "Counting from the valence-band top, the study from r²SCAN's energies, in HSE06's gap of 3.9 eV, has (+1/0) at 3.33 eV. That puts (+1/0) 0.55 eV below HSE06's conduction-band bottom. That study's energy at a charge of 0 isn't plain r²SCAN's, whose self-interaction tends to spread a carrier. The trapped electron's energy is taken from its orbital, as calculated in the same structure without that carrier.", "At a charge of +1, it has 7 O at 2.22 to 2.99 Å, where Pb had 9 O at 2.42 to 2.92 Å (of which 2 O are now 3.40 Å away), and lies 0.5 Å off the site. At a charge of 0, with one unpaired electron and 86% of the atoms' spin on one Ti, it has 7 O at 2.26 to 2.64 Å, where Pb had 9 O at 2.42 to 2.92 Å (of which 2 O are now 3.52 to 3.60 Å away), and lies 0.5 Å off the site.", "The defect's own relaxation in DD-RSH-CAM gained 0.30 eV at +1 and 0.37 eV at 0. With self-interaction taken out, the study in r²SCAN traps an electron 0.55 eV from the conduction-band bottom, at a charge of 0. Methods can differ by half an eV or more on such a carrier, even on one structure.", "At a charge of 0 the defect can capture a hole from the valence-band top, which frees 3.18 eV. The atoms then move, by 6.7 amu^½ Å in mass-weighted distance, and give 1.08 eV to phonons, so the emission peaks at 2.09 eV. Of that relaxation, 0.30 eV is the correction for the cell's size, mostly for the ions' polarisation beyond it. The motion and its forces are only those within the cell. By the forces that set off that motion, the phonons' mean energy is 79 meV. That makes the band 0.69 eV wide at half its height in the cold, and 0.72 eV at 300 K. The two states' parabolas cross 1.0 eV up, which is the classical barrier to capture without light. Any error in DD-RSH-CAM's gap passes into these energies. Stiff modes rule the phonons' mean energy, and far softer ones the atoms' motion, so that Huang–Rhys factor can't be trusted. This isn't the light of a transition within Er's own d or f shells, which wasn't calculated. This hybrid's light, as it's calculated here, wasn't checked against measurement."]}, "run_times": ["HSE06 single point, with a search for lower states, in our DFT code, 2 runs (60 atoms): 232 to 327 s each on 8 vCPUs (AMD EPYC, Intel Xeon).", "HSE06 relaxation, with a search for lower states, in our DFT code, 5 runs (60 atoms): 218 to 2,132 s each on 8 vCPUs (AMD EPYC, Intel Xeon).", "HSE06 band edges of the host in our DFT code (10 atoms): 26 s on 16 vCPUs (AMD EPYC).", "HSE06 relaxation of the host's own cell in our DFT code (10 atoms): 149 s on 8 vCPUs (Intel Xeon).", "HSE06 band edges of the host in our DFT code (10 atoms): 80 s on 8 vCPUs (Intel Xeon).", "DD-RSH-CAM single point, with a search for lower states, in our DFT code, 2 runs (60 atoms): 186 to 562 s each on 8 vCPUs (AMD EPYC).", "DD-RSH-CAM relaxation, with a search for lower states, in our DFT code, 6 runs (60 atoms): 348 to 7,254 s each on 8 vCPUs (AMD EPYC, Intel Xeon).", "DD-RSH-CAM band edges of the host in our DFT code (10 atoms): 46 s on 16 vCPUs (AMD EPYC).", "DD-RSH-CAM relaxation of the host's own cell in our DFT code (10 atoms): 126 s on 8 vCPUs (AMD EPYC).", "DD-RSH-CAM band edges of the host in our DFT code (10 atoms): 94 s on 8 vCPUs (AMD EPYC).", "HSE06 single point of a reference in our DFT code, 2 runs (1 to 2 atoms): 18 to 30 s each on 8 vCPUs (AMD EPYC).", "r²SCAN single point, with a search for lower states, in our DFT code, 3 runs (60 atoms): 42 to 91 s each on 8 vCPUs (AMD EPYC, Intel Xeon).", "r²SCAN single point of a reference in our DFT code, 2 runs (1 to 2 atoms): 4 to 5 s each on 8 vCPUs (AMD EPYC)."]}